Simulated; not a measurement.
{"formula": "Sr2Ni3", "space_group": "Cmce", "property": "orbital make-up of the electronic states", "method": {"name": "r²SCAN, with Löwdin's projections of the states", "program": "our DFT code", "known_error": "In our tests on 61 crystals, our DFT code and VASP agreed within 0.05 eV on a centre and 1 point on a share nine times in ten, but another choice of orbitals often changes a share by 10 to 60% of itself, and typically moves a centre by 0.1 eV, or by 0.3 for an early metal's d and 0.7 for a metal's p."}, "notes": ["Our DFT code projects the states on free atoms' orbitals, made orthogonal by Löwdin's method, and our own script averages over energy, so counts and shares are approximate.", "A shell's centre is the mean energy of the middle 80% of its filled states, over all its element's atoms, and its marks are the means around their 10% and 90% points. Its count includes its share of the bonds, so a formally empty shell has one too.", "Energies are from the Fermi level, and states are counted down to −12 eV. A shell may have gaps between its marks, so its centre is a mean and needn't be a level. Weight in a distant band can pull a mark far out, and the centre too.", "Densities of states are of both spins, and are converged to about 5%, except beside narrow peaks and in dips. Those at the Fermi level are averaged over about 0.1 eV, so beside a steep edge they take in its tail.", "The rest of the states lies in shells that aren't named, such as most elements' outer s, or in no orbital, as between the atoms. Most metals' empty p shells aren't projected on, so their neighbours' counts and shares take in part of that weight.", "The empty d shell of Sr is projected on for the shares, and not for the counts.", "The d shell of Sr is wide enough to take in part of the neighbours' states, so its weight at the Fermi level can be too high."], "structure": {"cell": {"a": 5.007, "b": 10.372, "c": 7.715}, "sites": [["Sr", "8f", 0, 0.1563, 0.4079], ["Ni", "4a", 0, 0, 0], ["Ni", "8e", 0.25, 0.42, 0.25]], "relaxed_in": "r²SCAN", "starting_structure": "a calculated one, made by putting other elements into a structure from the Materials Project or the Crystallography Open Database and relaxing it with the learned potential PET-OMat"}, "values": {"filled_shells": {"Ni 3d": {"electrons_per_atom": 9.0, "centre_eV": -1.49, "lower_mark_eV": -2.5, "upper_mark_eV": -0.5}}, "states_at_the_fermi_level_per_eV_per_atom": 0.51, "mean_states_per_eV_per_atom_in_ranges_from_the_fermi_level": {"−1.5 to 0 eV": 2.06, "−0.3 to 0 eV": 0.87, "0 to 0.3 eV": 0.52, "0 to 1.5 eV": 0.62}, "shares_at_the_fermi_level_percent": {"Ni 3d": 67, "Sr 4d": 16, "the rest": 17}, "states_at_the_fermi_level_per_eV_per_atom_of_its_element": {"Sr 4d": 0.21, "Ni 3d": 0.57}}, "ground_state": {"method": "r²SCAN", "program": "our DFT code", "energy_above_hull_meV_per_atom": 92, "magnetic_order": "none"}, "notes_on_the_results": {"notes": ["Within 1.5 eV of the Fermi level the density of states, per eV and atom and averaged over about 0.1 eV, is highest (3.43) at −1.45 eV. It stays above half of that from −2.53 to −0.53 eV, which reaches beyond those 1.5 eV. Within 1.5 eV of the Fermi level it is lowest (0.47) at +0.75 eV.", "The remaining notes are on the crystal's structure and ground state.", "The crystal lies 92 meV per atom above another structure of this formula, one from OQMD in space group P-3m1."]}, "run_times": {"this_property": ["Our DFT code, r²SCAN single point with density of states, 2 runs (10 atoms, 320 k-points, 2,025-point k-mesh for the density of states): 33 to 36 s each on 16 vCPUs (AMD EPYC).", "Of these, the runs added for the analysis of the shells (methods run: r²SCAN) used 8.8 vCPU-minutes.", "Of these, the runs added for the analysis of the Fermi level (methods run: r²SCAN) used 9.6 vCPU-minutes.", "A calculation may also rest on runs that weren't added for it."]}}